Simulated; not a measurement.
{"material": "RhSi on 3C-SiC(001)", "family": "contacts to silicon carbide", "design": {"semiconductor": "3C-SiC", "face": "(001)", "contact": "RhSi"}, "name": "RhSi on 3C-SiC(001)", "semiconductor": "3C-SiC", "semiconductor_face": "(001)", "contact": "RhSi", "contact_structure": "FeSi type", "contact_space_group": "P2_13", "spin": "none, so any magnetic order is left out", "terminating_element": null, "segregated_element": null, "method": "Periodic cells of alternating semiconductor and contact, each with two interfaces and its own orientation of the contact, which takes the strain. The learned potential PET-MAD chose each cell's endings and arrangement. Our DFT code then relaxed all but the semiconductor's middle in r²SCAN (PAW, 480 eV). A barrier joins r²SCAN's Fermi level to the bulk's HSE06 band edges through the electrostatic potential in that middle, with spin–orbit coupling in the valence edge. It and the interface energy are means of the cell's two interfaces. The interface energy is against the bulk semiconductor and the strained contact, whose strain energy is the learned potential's, at the chemical potentials given, which are in the middle of any range that is left free, and against the pure element for any added atoms. That with no reservoir has each cell at the potentials that favour it least, of those that the two crystals allow. A relaxation has settled once its forces are under 0.12 eV/Å and the next step promises under 0.03 eV, or once they are under 0.35 eV/Å and two steps have gained under 0.03 eV.", "check_against_measurements": {"summary": "This method failed its comparison with measurements on such contacts. Against 8 published barriers of cleanly laid or reacted contacts on bare 6H-SiC, it was 0.39 eV off (root mean square), and 0.18 eV too high on average. Seven more, on oxygen-covered 3C-SiC, were 0.71 eV too low. Over all 15, the difference between two contacts was 0.51 eV off, which is worse than the 0.41 eV of predicting none, and had the right sign in only 12 of 23 pairs that differ by 0.2 eV or more. Most compounds, and interface energies, are unchecked. The calculated gaps are 0.11 to 0.14 eV under the measured ones in Hara's thesis (Kyoto University). So these values are this method's, and aren't known to be a real contact's.", "properties": {}}, "notes": ["every interface is clean and at 0 K; the search lets the outer 3 to 4 Å of each crystal mix, which for a reactive metal can take up most or all of the contact, as that may be only 11 Å thick", "the search is short and can miss the lowest arrangement, and the barriers have no image lowering or band bending", "the k-mesh is shifted to leave out the zone's centre, so states at a band's very edge aren't sampled; a negative barrier means that the Fermi level lies in the band, and its size is rough", "VASP supplied the band edges' small steps from the k-mesh to the true extrema, and the spin–orbit shift"], "electron_barrier_eV": 0.41, "hole_barrier_eV": 1.82, "hse06_band_gap_eV": 2.22, "interface_energy_J_per_m2": 2.19, "interface_energy_with_no_reservoir_J_per_m2": 2.49, "values_are": "means over the cells", "cells_without_a_result": 0, "barrier_standard_error_eV": 0.19, "barrier_standard_error_is": "from the 0.27 eV by which such a contact's cells usually scatter", "chemical_potentials_against_the_elements_eV": {"Si": -0.36, "C": -0.36, "Rh": -1.26}, "cells": [{"contact_face": "(100)", "contact_strains_percent": [4.0, 4.0], "area_angstrom2": 47.4, "formula": "C45Rh22Si72", "electron_barrier_eV": 0.36, "hole_barrier_eV": 1.86, "interface_energy_J_per_m2": 2.19, "k_mesh": [4, 4, 1], "largest_force_eV_per_angstrom": 0.099, "relaxation_settled": true, "thickest_mixed_layer_angstrom": 0.0, "contact_atoms": 44, "contact_atoms_over_3.6_angstrom_from_the_semiconductors": 31, "structure_from_the_learned_potential": {"lattice_angstrom": [[3.079, 6.157, 0.0], [-6.157, 3.079, 0.0], [-0.492, 3.609, 34.668]], "species": ["Si", "Rh", "Si", "Rh", "Rh", "Si", "Rh", "Si", "Rh", "Si", "Si", "Si", "Si", "Si", "Si", "C", "C", "C", "C", "C", "Si", "Si", "Si", "Si", "Si", "C", "C", "C", "C", "C", "Si", "Si", "Si", "Si", "Si", "C", "C", "C", "C", "C", "Si", "Si", "Si", "Si", "Si", "C", "C", "C", "C", "C", "Si", "Si", "Si", "Si", "Si", "C", "C", "C", "C", "C", "Si", "Si", "Si", "Si", "Si", "C", "C", "C", "C", "C", "Si", "Si", "Si", "Si", "Si", "C", "C", "C", "C", "C", "Si", "Si", "Si", "Si", "Si", "C", "C", "C", "C", "C", "Si", "Si", "Si", "Si", "Si", "C", "C", "C", "C", "C", "Si", "Si", "Si", "Si", "Si", "Si", "Rh", "Si", "Rh", "Si", "Rh", "Rh", "Si", "Rh", "Si", "Si", "Si", "Rh", "Rh", "Rh", "Rh", "Si", "Si", "Si", "Si", "Rh", "Rh", "Rh", "Rh", "Si", "Si", "Si", "Si", "Rh", "Rh", "Rh", "Rh", "Si", "Si"], "cartesian_positions_angstrom": [[-1.914, 2.08, -14.019], [-1.844, 8.44, -14.021], [-3.882, 6.691, -14.01], [-0.082, 3.748, -13.974], [-2.195, 5.676, -12.695], [-3.668, 3.804, -12.494], [-0.089, 1.192, -12.311], [0.141, 5.123, -12.099], [-0.026, 7.539, -12.114], [-2.907, 7.992, -11.956], [-4.806, 4.56, -10.425], [-1.54, 1.508, -10.413], [-1.518, 4.687, -10.395], [1.528, 4.643, -10.301], [-1.405, 7.7, -10.222], [-1.551, 3.098, -9.341], [-4.623, 6.124, -9.335], [1.551, 6.169, -9.223], [-4.612, 3.11, -9.224], [-1.542, 6.146, -9.207], [-0.014, 3.083, -8.212], [-3.064, 3.102, -8.179], [-3.095, 6.145, -8.177], [0.011, 6.155, -8.144], [0.001, 0.007, -8.146], [-3.072, 1.555, -7.086], [-0.003, 1.559, -7.09], [0.003, 4.605, -7.088], [-3.088, 7.689, -7.087], [-3.078, 4.624, -7.079], [-1.539, 7.698, -5.994], [-1.538, 4.619, -5.988], [-4.62, 4.623, -5.989], [-1.538, 1.548, -5.987], [1.538, 4.613, -5.987], [-4.622, 3.08, -4.906], [1.539, 3.078, -4.899], [1.539, 6.159, -4.906], [-1.54, 3.083, -4.9], [-1.536, 6.16, -4.905], [0.0, 6.157, -3.81], [-3.079, 3.079, -3.81], [-3.079, 6.157, -3.81], [0.0, 0.0, -3.81], [0.0, 3.079, -3.81], [-3.079, 1.539, -2.721], [-3.079, 4.618, -2.721], [-3.079, 7.696, -2.721], [0.0, 1.539, -2.721], [0.0, 4.618, -2.721], [1.539, 4.618, -1.633], [-1.539, 1.539, -1.633], [-1.539, 4.618, -1.633], [-1.539, 7.696, -1.633], [-4.618, 4.618, -1.633], [1.539, 6.157, -0.544], [-1.539, 3.079, -0.544], [-1.539, 6.157, -0.544], [-4.618, 3.079, -0.544], [1.539, 3.079, -0.544], [-3.079, 6.157, 0.544], [0.0, 0.0, 0.544], [0.0, 3.079, 0.544], [0.0, 6.157, 0.544], [-3.079, 3.079, 0.544], [-3.079, 7.696, 1.633], [0.0, 1.539, 1.633], [0.0, 4.618, 1.633], [-3.079, 1.539, 1.633], [-3.079, 4.618, 1.633], [-1.539, 4.618, 2.721], [-1.539, 7.696, 2.721], [-4.618, 4.618, 2.721], [1.539, 4.618, 2.721], [-1.539, 1.539, 2.721], [-1.539, 6.157, 3.81], [-4.618, 3.079, 3.81], [1.539, 3.079, 3.81], [1.539, 6.157, 3.81], [-1.539, 3.079, 3.81], [0.0, 3.072, 4.892], [-0.003, 6.156, 4.901], [-3.077, 3.08, 4.889], [-3.073, 6.15, 4.901], [-0.002, 0.002, 4.896], [-3.08, 7.697, 5.989], [-0.02, 4.6, 5.99], [-3.072, 1.556, 5.988], [0.008, 1.542, 5.999], [-3.07, 4.601, 6.002], [1.519, 4.6, 7.05], [-1.532, 7.719, 7.065], [-1.535, 1.565, 7.08], [-4.605, 4.598, 7.084], [-1.54, 4.585, 7.108], [1.526, 6.16, 8.082], [-1.543, 6.157, 8.118], [-4.624, 6.128, 8.151], [-4.59, 3.087, 8.22], [-1.542, 3.065, 8.296], [-0.005, 6.265, 9.141], [-3.069, 6.305, 9.159], [-3.124, 9.167, 9.19], [0.055, 2.967, 9.328], [-3.097, 3.034, 9.449], [0.414, 4.891, 10.899], [-3.283, 7.666, 10.995], [-3.075, 4.998, 11.174], [-0.088, 7.463, 11.237], [-0.79, 0.978, 11.249], [0.831, 2.719, 11.691], [-1.124, 4.83, 12.653], [-2.833, 3.041, 12.887], [-5.344, 3.182, 12.924], [1.788, 4.495, 13.111], [0.028, 2.19, 13.853], [-1.519, 7.052, 13.414], [-3.674, 5.187, 13.982], [0.899, 6.586, 13.903], [-1.76, 3.15, 15.012], [-3.248, 7.799, 15.136], [-4.512, 3.336, 15.223], [-0.076, 4.886, 15.181], [-2.829, 5.675, 16.128], [-1.275, 0.971, 16.07], [-0.586, 7.508, 16.258], [0.874, 2.898, 16.25], [-1.038, 4.796, 17.338], [-5.57, 3.275, 17.357], [-2.789, 3.122, 17.519], [1.912, 4.61, 17.502], [-0.015, 2.3, 18.387], [-1.479, 6.948, 18.359], [-3.643, 5.137, 18.542], [1.01, 6.614, 18.468], [-1.826, 3.281, 19.674], [-3.266, 7.784, 19.653], [-4.577, 3.352, 19.879], [0.016, 4.956, 19.907]]}, "structure_relaxed_in_r2scan": {"lattice_angstrom": [[3.079, 6.157, 0.0], [-6.157, 3.079, 0.0], [-0.494, 3.643, 34.657]], "species": ["Si", "Rh", "Si", "Rh", "Rh", "Si", "Rh", "Si", "Rh", "Si", "Si", "Si", "Si", "Si", "Si", "C", "C", "C", "C", "C", "Si", "Si", "Si", "Si", "Si", "C", "C", "C", "C", "C", "Si", "Si", "Si", "Si", "Si", "C", "C", "C", "C", "C", "Si", "Si", "Si", "Si", "Si", "C", "C", "C", "C", "C", "Si", "Si", "Si", "Si", "Si", "C", "C", "C", "C", "C", "Si", "Si", "Si", "Si", "Si", "C", "C", "C", "C", "C", "Si", "Si", "Si", "Si", "Si", "C", "C", "C", "C", "C", "Si", "Si", "Si", "Si", "Si", "C", "C", "C", "C", "C", "Si", "Si", "Si", "Si", "Si", "C", "C", "C", "C", "C", "Si", "Si", "Si", "Si", "Si", "Si", "Rh", "Si", "Rh", "Si", "Rh", "Rh", "Si", "Rh", "Si", "Si", "Si", "Rh", "Rh", "Rh", "Rh", "Si", "Si", "Si", "Si", "Rh", "Rh", "Rh", "Rh", "Si", "Si", "Si", "Si", "Rh", "Rh", "Rh", "Rh", "Si", "Si"], "cartesian_positions_angstrom": [[-1.974, 2.029, -14.046], [-1.836, 8.372, -14.079], [-3.909, 6.622, -14.021], [-0.093, 3.671, -14.014], [-2.216, 5.645, -12.698], [-3.668, 3.771, -12.549], [-0.029, 1.12, -12.323], [0.111, 5.031, -12.093], [-0.083, 7.522, -12.114], [-2.854, 7.941, -11.996], [-4.825, 4.576, -10.408], [-1.534, 1.513, -10.434], [-1.565, 4.699, -10.384], [1.57, 4.643, -10.301], [-1.405, 7.712, -10.192], [-1.553, 3.102, -9.333], [-4.617, 6.132, -9.319], [1.555, 6.172, -9.226], [-4.613, 3.12, -9.208], [-1.538, 6.156, -9.194], [-0.017, 3.09, -8.21], [-3.063, 3.107, -8.174], [-3.09, 6.152, -8.165], [0.02, 6.155, -8.141], [-0.001, 0.009, -8.143], [-3.07, 1.555, -7.078], [-0.005, 1.562, -7.083], [0.006, 4.608, -7.078], [-3.086, 7.694, -7.073], [-3.075, 4.626, -7.068], [-1.538, 7.7, -5.992], [-1.536, 4.621, -5.986], [-4.621, 4.625, -5.99], [-1.538, 1.551, -5.986], [1.539, 4.615, -5.983], [-4.621, 3.082, -4.901], [1.54, 3.079, -4.894], [1.539, 6.161, -4.9], [-1.54, 3.084, -4.894], [-1.535, 6.161, -4.899], [0.0, 6.157, -3.81], [-3.079, 3.079, -3.81], [-3.079, 6.157, -3.81], [0.0, 0.0, -3.81], [0.0, 3.079, -3.81], [-3.079, 1.539, -2.721], [-3.079, 4.618, -2.721], [-3.079, 7.696, -2.721], [0.0, 1.539, -2.721], [0.0, 4.618, -2.721], [1.539, 4.618, -1.633], [-1.539, 1.539, -1.633], [-1.539, 4.618, -1.633], [-1.539, 7.696, -1.633], [-4.618, 4.618, -1.633], [1.539, 6.157, -0.544], [-1.539, 3.079, -0.544], [-1.539, 6.157, -0.544], [-4.618, 3.079, -0.544], [1.539, 3.079, -0.544], [-3.079, 6.157, 0.544], [0.0, 0.0, 0.544], [0.0, 3.079, 0.544], [0.0, 6.157, 0.544], [-3.079, 3.079, 0.544], [-3.079, 7.696, 1.633], [0.0, 1.539, 1.633], [0.0, 4.618, 1.633], [-3.079, 1.539, 1.633], [-3.079, 4.618, 1.633], [-1.539, 4.618, 2.721], [-1.539, 7.696, 2.721], [-4.618, 4.618, 2.721], [1.539, 4.618, 2.721], [-1.539, 1.539, 2.721], [-1.539, 6.157, 3.81], [-4.618, 3.079, 3.81], [1.539, 3.079, 3.81], [1.539, 6.157, 3.81], [-1.539, 3.079, 3.81], [0.0, 3.074, 4.896], [-0.004, 6.158, 4.906], [-3.077, 3.083, 4.892], [-3.073, 6.154, 4.905], [-0.004, 0.006, 4.901], [-3.081, 7.703, 5.986], [-0.018, 4.602, 5.986], [-3.073, 1.56, 5.985], [0.009, 1.546, 5.995], [-3.07, 4.605, 5.995], [1.518, 4.612, 7.056], [-1.534, 7.726, 7.067], [-1.533, 1.566, 7.084], [-4.601, 4.607, 7.089], [-1.543, 4.594, 7.11], [1.523, 6.168, 8.087], [-1.55, 6.17, 8.115], [-4.613, 6.141, 8.15], [-4.587, 3.095, 8.218], [-1.542, 3.072, 8.286], [-0.012, 6.273, 9.145], [-3.067, 6.331, 9.191], [-3.121, 9.156, 9.194], [0.063, 2.983, 9.314], [-3.095, 2.992, 9.453], [0.384, 4.891, 10.913], [-3.302, 7.708, 11.02], [-3.076, 4.953, 11.177], [-0.064, 7.449, 11.231], [-0.799, 0.938, 11.298], [0.839, 2.707, 11.662], [-1.11, 4.799, 12.706], [-2.798, 3.022, 12.901], [-5.275, 3.162, 12.945], [1.738, 4.49, 13.123], [-0.001, 2.188, 13.846], [-1.524, 7.034, 13.454], [-3.695, 5.186, 13.947], [0.889, 6.599, 13.883], [-1.801, 3.158, 15.057], [-3.263, 7.801, 15.132], [-4.477, 3.312, 15.232], [-0.079, 4.896, 15.192], [-2.815, 5.676, 16.104], [-1.264, 0.948, 16.053], [-0.6, 7.462, 16.237], [0.858, 2.88, 16.207], [-1.015, 4.775, 17.357], [-5.546, 3.266, 17.361], [-2.798, 3.106, 17.51], [1.902, 4.581, 17.508], [-0.047, 2.298, 18.328], [-1.488, 6.931, 18.351], [-3.633, 5.169, 18.486], [1.025, 6.625, 18.42], [-1.837, 3.275, 19.68], [-3.259, 7.808, 19.662], [-4.542, 3.361, 19.864], [0.004, 4.958, 19.88]]}}, {"contact_face": "(100)", "contact_strains_percent": [4.0, 4.0], "area_angstrom2": 47.4, "formula": "C45Rh24Si74", "electron_barrier_eV": 0.46, "hole_barrier_eV": 1.77, "interface_energy_J_per_m2": 2.19, "rough_electron_barriers_at_the_semiconductors_upper_and_lower_faces_from_the_field_in_its_middle_eV": [0.33, 0.58], "k_mesh": [4, 4, 1], "largest_force_eV_per_angstrom": 0.233, "relaxation_settled": true, "thickest_mixed_layer_angstrom": 0.0, "contact_atoms": 48, "contact_atoms_over_3.6_angstrom_from_the_semiconductors": 32, "structure_from_the_learned_potential": {"lattice_angstrom": [[3.079, 6.157, 0.0], [-6.157, 3.079, 0.0], [-2.018, 0.873, 35.653]], "species": ["Si", "Si", "Rh", "Rh", "Rh", "Rh", "Si", "Si", "Si", "Rh", "Si", "Rh", "Si", "Si", "Si", "Si", "Si", "C", "C", "C", "C", "C", "Si", "Si", "Si", "Si", "Si", "C", "C", "C", "C", "C", "Si", "Si", "Si", "Si", "Si", "C", "C", "C", "C", "C", "Si", "Si", "Si", "Si", "Si", "C", "C", "C", "C", "C", "Si", "Si", "Si", "Si", "Si", "C", "C", "C", "C", "C", "Si", "Si", "Si", "Si", "Si", "C", "C", "C", "C", "C", "Si", "Si", "Si", "Si", "Si", "C", "C", "C", "C", "C", "Si", "Si", "Si", "Si", "Si", "C", "C", "C", "C", "C", "Si", "Si", "Si", "Si", "Si", "C", "C", "C", "C", "C", "Si", "Si", "Si", "Si", "Si", "Rh", "Rh", "Si", "Si", "Si", "Rh", "Si", "Rh", "Rh", "Rh", "Si", "Si", "Si", "Si", "Rh", "Rh", "Rh", "Rh", "Si", "Si", "Si", "Si", "Rh", "Rh", "Rh", "Rh", "Si", "Si", "Si", "Si", "Rh", "Rh", "Rh", "Rh", "Si", "Si"], "cartesian_positions_angstrom": [[-5.254, 4.181, -14.571], [-0.645, 5.556, -14.51], [-2.382, 7.774, -14.498], [-0.913, 3.042, -14.399], [0.276, 7.306, -13.213], [-4.275, 6.033, -13.19], [-2.656, 4.142, -13.034], [1.979, 5.543, -12.933], [-1.99, 6.804, -12.373], [-4.885, 3.37, -12.345], [-0.394, 2.084, -12.216], [-0.333, 4.645, -12.141], [1.245, 4.626, -10.409], [-4.198, 4.571, -10.357], [-1.841, 1.582, -10.338], [-1.195, 7.715, -10.295], [-1.765, 4.626, -10.255], [-4.612, 6.17, -9.359], [1.535, 6.142, -9.335], [-4.59, 3.089, -9.228], [-1.532, 6.18, -9.207], [-1.57, 3.07, -9.205], [-0.001, 0.005, -8.22], [0.002, 3.059, -8.206], [-3.089, 6.201, -8.183], [0.007, 6.146, -8.154], [-3.079, 3.083, -8.104], [0.002, 1.532, -7.105], [0.013, 4.599, -7.092], [-3.092, 7.721, -7.093], [-3.088, 4.652, -7.076], [0.006, 7.683, -7.056], [-1.536, 4.622, -5.994], [-4.623, 4.624, -5.991], [-1.548, 7.697, -5.989], [1.54, 4.62, -5.988], [-1.53, 1.537, -5.987], [-4.62, 3.082, -4.903], [1.537, 3.081, -4.9], [1.541, 6.157, -4.898], [-1.538, 3.081, -4.904], [-1.54, 6.159, -4.902], [0.0, 6.157, -3.81], [-3.079, 3.079, -3.81], [-3.079, 6.157, -3.81], [0.0, 0.0, -3.81], [0.0, 3.079, -3.81], [-3.079, 1.539, -2.721], [-3.079, 4.618, -2.721], [-3.079, 7.696, -2.721], [0.0, 1.539, -2.721], [0.0, 4.618, -2.721], [1.539, 4.618, -1.633], [-1.539, 1.539, -1.633], [-1.539, 4.618, -1.633], [-1.539, 7.696, -1.633], [-4.618, 4.618, -1.633], [1.539, 6.157, -0.544], [-1.539, 3.079, -0.544], [-1.539, 6.157, -0.544], [-4.618, 3.079, -0.544], [1.539, 3.079, -0.544], [-3.079, 6.157, 0.544], [0.0, 0.0, 0.544], [0.0, 3.079, 0.544], [0.0, 6.157, 0.544], [-3.079, 3.079, 0.544], [-3.079, 7.696, 1.633], [0.0, 1.539, 1.633], [0.0, 4.618, 1.633], [-3.079, 1.539, 1.633], [-3.079, 4.618, 1.633], [-1.539, 4.618, 2.721], [-1.539, 7.696, 2.721], [-4.618, 4.618, 2.721], [1.539, 4.618, 2.721], [-1.539, 1.539, 2.721], [-1.539, 6.157, 3.81], [-4.618, 3.079, 3.81], [1.539, 3.079, 3.81], [1.539, 6.157, 3.81], [-1.539, 3.079, 3.81], [-0.003, 3.076, 4.903], [-0.003, 6.156, 4.898], [-3.077, 3.07, 4.899], [-3.076, 6.151, 4.898], [0.003, 0.007, 4.894], [-3.063, 7.704, 5.973], [-3.089, 4.604, 5.992], [-0.03, 4.62, 5.994], [-3.055, 1.531, 6.002], [0.004, 1.538, 6.007], [1.537, 4.638, 7.022], [-1.522, 7.685, 7.073], [-4.613, 4.605, 7.097], [-1.58, 4.599, 7.103], [-1.518, 1.538, 7.114], [1.523, 3.114, 8.092], [-1.599, 6.127, 8.171], [-4.554, 3.064, 8.18], [1.56, 6.147, 8.177], [-1.549, 3.061, 8.258], [-0.028, 6.092, 9.17], [-3.031, 8.858, 9.199], [0.044, 3.35, 9.206], [-3.165, 6.507, 9.236], [-3.069, 2.912, 9.402], [-0.21, 7.37, 11.084], [-4.812, 5.81, 11.183], [-0.324, 4.743, 11.185], [-5.209, 3.412, 11.231], [-2.517, 6.468, 11.808], [-2.688, 3.98, 11.729], [-1.078, 1.881, 11.914], [1.742, 5.572, 12.189], [-1.726, 8.399, 13.259], [-0.294, 3.674, 13.35], [-0.094, 6.442, 13.396], [-4.599, 4.895, 13.428], [-2.496, 3.155, 14.16], [2.261, 4.722, 14.299], [-0.528, 0.997, 14.45], [-2.203, 5.587, 14.301], [-0.19, 7.484, 15.519], [1.393, 2.907, 15.546], [-4.952, 3.114, 15.682], [-0.371, 4.671, 15.643], [-2.622, 6.427, 16.54], [-1.123, 1.846, 16.566], [-2.938, 4.01, 16.681], [1.65, 5.571, 16.694], [-1.82, 8.23, 17.807], [-0.251, 3.667, 17.807], [-4.693, 4.982, 17.95], [-0.116, 6.481, 17.941], [-2.393, 3.147, 18.851], [2.197, 4.706, 18.846], [-0.537, 1.024, 18.952], [-2.12, 5.573, 18.99], [-0.176, 7.482, 20.076], [1.337, 2.885, 20.125], [-4.992, 3.04, 20.271], [-0.316, 4.714, 20.25]]}, "structure_relaxed_in_r2scan": {"lattice_angstrom": [[3.079, 6.157, 0.0], [-6.157, 3.079, 0.0], [-2.031, 0.925, 35.523]], "species": ["Si", "Si", "Rh", "Rh", "Rh", "Rh", "Si", "Si", "Si", "Rh", "Si", "Rh", "Si", "Si", "Si", "Si", "Si", "C", "C", "C", "C", "C", "Si", "Si", "Si", "Si", "Si", "C", "C", "C", "C", "C", "Si", "Si", "Si", "Si", "Si", "C", "C", "C", "C", "C", "Si", "Si", "Si", "Si", "Si", "C", "C", "C", "C", "C", "Si", "Si", "Si", "Si", "Si", "C", "C", "C", "C", "C", "Si", "Si", "Si", "Si", "Si", "C", "C", "C", "C", "C", "Si", "Si", "Si", "Si", "Si", "C", "C", "C", "C", "C", "Si", "Si", "Si", "Si", "Si", "C", "C", "C", "C", "C", "Si", "Si", "Si", "Si", "Si", "C", "C", "C", "C", "C", "Si", "Si", "Si", "Si", "Si", "Rh", "Rh", "Si", "Si", "Si", "Rh", "Si", "Rh", "Rh", "Rh", "Si", "Si", "Si", "Si", "Rh", "Rh", "Rh", "Rh", "Si", "Si", "Si", "Si", "Rh", "Rh", "Rh", "Rh", "Si", "Si", "Si", "Si", "Rh", "Rh", "Rh", "Rh", "Si", "Si"], "cartesian_positions_angstrom": [[-5.244, 4.159, -14.549], [-0.623, 5.559, -14.469], [-2.329, 7.772, -14.497], [-0.798, 3.017, -14.416], [0.248, 7.341, -13.148], [-4.255, 6.019, -13.168], [-2.637, 4.114, -13.015], [1.998, 5.592, -12.969], [-2.027, 6.798, -12.354], [-4.9, 3.389, -12.319], [-0.432, 2.076, -12.199], [-0.304, 4.598, -12.161], [1.198, 4.616, -10.377], [-4.193, 4.58, -10.367], [-1.857, 1.577, -10.317], [-1.215, 7.684, -10.281], [-1.722, 4.625, -10.254], [-4.609, 6.164, -9.349], [1.53, 6.135, -9.319], [-4.592, 3.081, -9.238], [-1.523, 6.17, -9.18], [-1.572, 3.067, -9.187], [0.001, -0.001, -8.223], [-0.001, 3.047, -8.197], [-3.086, 6.201, -8.175], [0.007, 6.139, -8.135], [-3.082, 3.079, -8.105], [0.004, 1.525, -7.098], [0.013, 4.591, -7.08], [-3.09, 7.719, -7.084], [-3.092, 4.646, -7.072], [0.006, 7.683, -7.048], [-1.539, 4.619, -5.993], [-4.625, 4.62, -5.989], [-1.547, 7.694, -5.986], [1.541, 4.617, -5.986], [-1.53, 1.536, -5.985], [-4.619, 3.079, -4.899], [1.538, 3.078, -4.896], [1.541, 6.156, -4.896], [-1.537, 3.079, -4.9], [-1.541, 6.155, -4.898], [0.0, 6.157, -3.81], [-3.079, 3.079, -3.81], [-3.079, 6.157, -3.81], [0.0, 0.0, -3.81], [0.0, 3.079, -3.81], [-3.079, 1.539, -2.721], [-3.079, 4.618, -2.721], [-3.079, 7.696, -2.721], [0.0, 1.539, -2.721], [0.0, 4.618, -2.721], [1.539, 4.618, -1.633], [-1.539, 1.539, -1.633], [-1.539, 4.618, -1.633], [-1.539, 7.696, -1.633], [-4.618, 4.618, -1.633], [1.539, 6.157, -0.544], [-1.539, 3.079, -0.544], [-1.539, 6.157, -0.544], [-4.618, 3.079, -0.544], [1.539, 3.079, -0.544], [-3.079, 6.157, 0.544], [0.0, 0.0, 0.544], [0.0, 3.079, 0.544], [0.0, 6.157, 0.544], [-3.079, 3.079, 0.544], [-3.079, 7.696, 1.633], [0.0, 1.539, 1.633], [0.0, 4.618, 1.633], [-3.079, 1.539, 1.633], [-3.079, 4.618, 1.633], [-1.539, 4.618, 2.721], [-1.539, 7.696, 2.721], [-4.618, 4.618, 2.721], [1.539, 4.618, 2.721], [-1.539, 1.539, 2.721], [-1.539, 6.157, 3.81], [-4.618, 3.079, 3.81], [1.539, 3.079, 3.81], [1.539, 6.157, 3.81], [-1.539, 3.079, 3.81], [-0.002, 3.074, 4.901], [-0.002, 6.155, 4.897], [-3.078, 3.071, 4.9], [-3.074, 6.153, 4.898], [0.003, 0.006, 4.894], [-3.065, 7.707, 5.975], [-3.084, 4.606, 5.987], [-0.026, 4.617, 5.986], [-3.057, 1.528, 6.0], [0.004, 1.535, 6.002], [1.534, 4.634, 7.022], [-1.522, 7.695, 7.072], [-4.61, 4.61, 7.091], [-1.573, 4.597, 7.095], [-1.516, 1.535, 7.111], [1.524, 3.112, 8.092], [-1.595, 6.128, 8.154], [-4.551, 3.08, 8.174], [1.555, 6.138, 8.18], [-1.541, 3.058, 8.243], [-0.042, 6.163, 9.176], [-3.016, 8.854, 9.196], [0.046, 3.275, 9.219], [-3.146, 6.485, 9.238], [-3.064, 2.924, 9.393], [-0.228, 7.389, 11.106], [-4.867, 5.871, 11.203], [-0.357, 4.795, 11.165], [-5.243, 3.444, 11.257], [-2.548, 6.53, 11.818], [-2.704, 4.03, 11.681], [-1.096, 1.954, 11.912], [1.751, 5.611, 12.184], [-1.691, 8.478, 13.292], [-0.274, 3.796, 13.364], [-0.096, 6.465, 13.418], [-4.615, 4.946, 13.434], [-2.493, 3.166, 14.164], [2.262, 4.692, 14.267], [-0.618, 1.101, 14.372], [-2.287, 5.664, 14.236], [-0.282, 7.411, 15.578], [1.324, 2.858, 15.599], [-4.987, 3.19, 15.644], [-0.398, 4.738, 15.64], [-2.631, 6.517, 16.513], [-1.147, 1.953, 16.51], [-2.844, 3.99, 16.552], [1.762, 5.56, 16.559], [-1.769, 8.405, 17.839], [-0.205, 3.829, 17.847], [-4.683, 4.972, 17.905], [-0.091, 6.486, 17.895], [-2.412, 3.146, 18.775], [2.199, 4.71, 18.77], [-0.666, 1.118, 18.789], [-2.247, 5.66, 18.836], [-0.246, 7.436, 20.066], [1.308, 2.827, 20.102], [-5.014, 3.161, 20.214], [-0.351, 4.791, 20.166]]}}], "notes_on_the_results": {"notes": ["the search could add or remove atoms at the chemical potentials given, as if from a reservoir, and the interface energy includes what that gained; had the two crystals been their only source, with pure elements left over, the same cells would give 2.49 J/m², or less if those elements reacted in turn"]}, "run_times": ["structure search with the learned potential PET-MAD, 2 runs (139 to 143 atoms): 572 to 884 s each on 16 vCPUs (AMD EPYC, Intel Xeon).", "r²SCAN relaxation in our DFT code, 2 runs (139 to 143 atoms): 165 to 371 s each on 16 vCPUs (AMD EPYC, Intel Xeon).", "r²SCAN single point in our DFT code (139 atoms): 208 s on 16 vCPUs (AMD EPYC).", "r²SCAN single point in our DFT code (143 atoms): 91 s on 16 vCPUs (AMD EPYC)."]}